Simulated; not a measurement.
{"material": "amorphous Si₆₆La₂₄Sr₁₀ oxide", "family": "silicate glasses and oxynitrides", "design": {"base": "Si", "second": "La", "second_percent": 24, "third": "Sr", "third_percent": 10, "fourth": null, "fourth_percent": 0, "nitrogen": 0}, "nominal_atomic_percent": {"La": 8.63, "O": 64.03, "Si": 23.74, "Sr": 3.6}, "method": "One cell of this glass, which learned potentials quenched from the melt and DFT then relaxed. One cell's values scatter about the glass's. Springs kept the hot anions from pairing. So fast a quench leaves more disorder than a real glass has, and the composition may really crystallise or unmix. VASP then calculated the cells in r²SCAN+rVV10 at one k-point, without spin. A cell counts as relaxed if no force is over 0.15 eV/Å. A learned potential proposes how the ions follow a strain or a field, and directions in which it slides are pinned. That can leave one cell's modulus a fifth too high. The moduli are Voigt's averages, an upper bound. Neighbours are counted within 1.32 times the cation's usual distance to its three nearest anions, and their means are over the cations. The mean bond length averages each kind of bond's median. The formation energy is from the elements' crystals and molecules, whose runs had their own cutoff and k-meshes, with no correction. The electrons' responses are plain r²SCAN's. The spectrum is of independent electrons on a finer mesh, with the empty bands raised by HSE06's shift. Tauc's line is fitted where α is 30,000 to 200,000 per cm, and no gap is given where it ends well below the cells' lowest transitions. The index is at 633 nm, from ε∞ in a finite field, with that spectrum's dispersion.", "check_against_measurements": {"summary": "Against measurements on dense films and bulk glasses of oxides and oxynitrides, this method's mean error, and its root-mean-square error in a change, were: density 1% low and 5% (45 cases); Young's modulus 18% low and 21% (29 cases); index 1% high and 3% (34 cases); dielectric constant κ 3% low and 37% (76 cases); Tauc gap 13% low and 23% (31 cases, and 1 with no value). Over amorphous materials of all sorts, they were 1% high and 2% for 50 bond lengths, and 1% high and 13% for 53 coordination numbers. No formation energy or thermal conductivity was compared.", "properties": {"density": {"bar": "met", "least_change_taken_as_resolved": "12%"}, "Young's modulus": {"bar": "missed, with an error in a change of 21% (23% among films), against a bar of 11% and 64% for predicting no change", "least_change_taken_as_resolved": "26%"}, "refractive index": {"bar": "missed, with an error in a change of 4.1% among films, against a bar of 3.5% and 19% for predicting no change", "least_change_taken_as_resolved": "7%"}, "dielectric constant κ": {"bar": "missed, with an error in a change of 37% (45% among films), against a bar of 15% and 90% for predicting no change", "least_change_taken_as_resolved": "57%"}, "Tauc gap": {"bar": "missed, with an error in a change of 23%, against a bar of 9% and 39% for predicting no change", "least_change_taken_as_resolved": "26%"}, "mean bond length": {"bar": "missed, with an error in a change of 2.7% among films, against a bar of 2% and 22% for predicting no change", "least_change_taken_as_resolved": "4%"}, "mean coordination number": {"bar": "missed, with an error in a change of 13% (15% among films), against a bar of 10% and 69% for predicting no change", "least_change_taken_as_resolved": "17%"}}}, "atoms_in_the_cell": {"La": 10, "O": 66, "Si": 24, "Sr": 3}, "density_g_per_cm3": 3.764, "youngs_modulus_gpa": 75.176, "mean_coordination": 5.027, "mean_bond_length_angstrom": 2.054, "formation_energy_ev_per_atom": -3.253, "bulk_modulus_gpa": 57.989, "shear_modulus_gpa": 29.275, "failures": [], "structure_from_the_learned_potential": {"cubic_cell_side_angstrom": 11.463, "positions_angstrom": {"La": [[2.818, 0.072, 5.38], [8.726, 7.621, 4.002], [4.371, 1.058, 10.013], [5.894, 10.579, 2.093], [10.383, 11.065, 4.161], [7.094, 10.165, 9.84], [9.029, 2.136, 1.188], [9.723, 8.437, 7.694], [0.632, 9.265, 10.711], [3.015, 3.911, 6.539]], "O": [[6.735, 10.145, 6.928], [4.03, 9.598, 6.426], [3.289, 5.409, 8.569], [4.939, 0.562, 6.396], [1.244, 5.676, 6.571], [1.585, 0.047, 0.943], [5.717, 6.605, 7.618], [10.662, 1.863, 5.546], [0.163, 8.98, 8.574], [10.29, 6.785, 5.899], [0.424, 2.434, 0.353], [1.964, 8.549, 2.142], [11.14, 4.421, 4.818], [9.982, 2.656, 3.148], [0.957, 6.434, 3.376], [1.648, 1.929, 6.558], [10.335, 4.511, 7.256], [0.658, 6.873, 10.117], [0.034, 7.247, 1.086], [2.606, 4.305, 3.871], [9.554, 6.958, 10.834], [11.187, 0.208, 10.568], [3.652, 11.288, 2.878], [8.922, 9.43, 5.616], [3.393, 6.387, 2.553], [8.329, 2.633, 7.671], [3.728, 7.768, 0.304], [6.851, 6.566, 5.215], [2.113, 1.121, 10.105], [10.988, 8.694, 3.358], [2.773, 9.245, 9.916], [9.212, 1.732, 9.966], [9.713, 9.272, 0.457], [10.995, 1.252, 8.128], [0.4, 11.138, 6.138], [7.645, 7.981, 8.795], [4.957, 10.675, 8.711], [5.417, 4.448, 6.076], [7.976, 0.303, 5.032], [6.514, 9.568, 4.404], [10.126, 0.165, 1.784], [4.733, 4.041, 10.516], [1.632, 4.627, 1.524], [6.736, 1.132, 9.264], [7.037, 2.105, 2.561], [8.725, 3.594, 5.345], [6.483, 5.967, 10.204], [4.913, 10.17, 11.346], [2.48, 2.09, 2.335], [7.4, 3.613, 9.89], [6.613, 3.974, 0.782], [5.283, 1.544, 0.713], [4.628, 8.654, 2.63], [1.185, 0.137, 3.566], [9.313, 10.707, 8.931], [7.775, 5.155, 7.258], [11.069, 4.789, 11.412], [7.896, 11.332, 0.547], [2.105, 4.03, 10.52], [3.593, 2.875, 8.575], [7.301, 8.523, 0.096], [3.807, 2.244, 4.708], [8.435, 9.877, 2.7], [5.158, 8.146, 9.606], [4.737, 3.461, 2.551], [8.706, 7.053, 1.856]], "Si": [[0.997, 3.965, 0.2], [11.053, 6.406, 11.189], [1.021, 1.026, 11.21], [7.509, 10.297, 5.461], [8.698, 7.869, 0.483], [10.166, 0.537, 9.303], [0.228, 1.191, 6.668], [11.183, 5.451, 6.123], [6.305, 7.127, 9.064], [0.544, 7.798, 2.546], [2.101, 5.436, 2.822], [9.048, 10.489, 1.347], [3.464, 7.887, 1.881], [5.143, 10.597, 7.122], [8.833, 3.996, 6.946], [6.422, 5.644, 6.473], [7.846, 2.242, 9.176], [2.244, 0.452, 2.4], [3.41, 4.164, 9.54], [5.866, 2.728, 1.624], [6.288, 4.459, 10.71], [3.419, 2.95, 3.332], [4.156, 8.904, 10.653], [10.164, 3.141, 4.639]], "Sr": [[6.408, 2.192, 5.172], [2.149, 7.457, 8.211], [4.894, 7.925, 4.892]]}}, "structure_relaxed_by_dft": {"cubic_cell_side_angstrom": 11.426, "positions_angstrom": {"La": [[2.793, 0.039, 5.362], [8.695, 7.597, 3.977], [4.339, 1.051, 9.986], [5.887, 10.571, 2.104], [10.332, 11.056, 4.134], [7.065, 10.134, 9.802], [8.987, 2.139, 1.177], [9.712, 8.442, 7.656], [0.651, 9.228, 10.714], [3.005, 3.881, 6.544]], "O": [[6.716, 10.1, 6.92], [4.006, 9.537, 6.413], [3.282, 5.41, 8.552], [4.923, 0.534, 6.348], [1.261, 5.655, 6.54], [1.611, 0.04, 0.915], [5.711, 6.59, 7.598], [10.633, 1.861, 5.54], [0.177, 8.961, 8.571], [10.264, 6.768, 5.878], [0.41, 2.415, 0.358], [1.956, 8.535, 2.112], [11.119, 4.407, 4.781], [9.957, 2.619, 3.131], [0.945, 6.438, 3.381], [1.654, 1.898, 6.56], [10.323, 4.486, 7.225], [0.677, 6.841, 10.081], [0.023, 7.228, 1.074], [2.587, 4.3, 3.88], [9.513, 6.923, 10.775], [11.139, 0.183, 10.544], [3.652, 11.266, 2.877], [8.897, 9.42, 5.585], [3.376, 6.362, 2.534], [8.312, 2.61, 7.641], [3.738, 7.732, 0.294], [6.85, 6.542, 5.196], [2.076, 1.137, 10.03], [10.947, 8.696, 3.337], [2.771, 9.226, 9.885], [9.174, 1.721, 9.946], [9.673, 9.23, 0.437], [10.958, 1.254, 8.115], [0.383, 11.081, 6.123], [7.649, 7.965, 8.764], [4.924, 10.635, 8.688], [5.393, 4.434, 6.062], [7.947, 0.328, 5.026], [6.478, 9.558, 4.397], [10.105, 0.16, 1.75], [4.716, 4.079, 10.541], [1.596, 4.61, 1.534], [6.699, 1.122, 9.221], [6.993, 2.048, 2.564], [8.701, 3.59, 5.315], [6.499, 5.96, 10.186], [4.904, 10.147, 11.318], [2.463, 2.095, 2.324], [7.365, 3.594, 9.867], [6.623, 3.952, 0.807], [5.232, 1.558, 0.708], [4.618, 8.635, 2.625], [1.173, 0.131, 3.541], [9.268, 10.671, 8.886], [7.756, 5.126, 7.248], [11.011, 4.763, 11.366], [7.869, 11.303, 0.519], [2.099, 4.014, 10.499], [3.635, 2.884, 8.58], [7.256, 8.488, 0.099], [3.772, 2.224, 4.708], [8.399, 9.85, 2.68], [5.16, 8.13, 9.567], [4.726, 3.462, 2.57], [8.68, 6.997, 1.838]], "Si": [[0.98, 3.949, 0.204], [11.015, 6.38, 11.136], [1.01, 1.02, 11.159], [7.482, 10.282, 5.451], [8.657, 7.825, 0.467], [10.13, 0.528, 9.282], [0.224, 1.172, 6.657], [11.163, 5.433, 6.092], [6.311, 7.109, 9.039], [0.536, 7.786, 2.53], [2.078, 5.424, 2.824], [9.018, 10.456, 1.322], [3.46, 7.862, 1.869], [5.12, 10.544, 7.102], [8.818, 3.974, 6.921], [6.411, 5.622, 6.456], [7.812, 2.231, 9.143], [2.24, 0.455, 2.384], [3.412, 4.177, 9.538], [5.838, 2.717, 1.634], [6.28, 4.459, 10.705], [3.395, 2.949, 3.337], [4.156, 8.88, 10.617], [10.14, 3.125, 4.617]], "Sr": [[6.371, 2.189, 5.138], [2.156, 7.466, 8.161], [4.89, 7.894, 4.872]]}}, "run_times": ["melt and quench on the learned potential PET-MAD-S 1.6 (with VASP's single points, to correct its pressure), 6 runs (97 to 103 atoms): 3,647 to 7,495 s each on 4 vCPUs (AMD EPYC, Intel Xeon).", "r²SCAN+rVV10 relaxation in VASP, 6 runs (97 to 103 atoms): 386 to 1,831 s each on 16 vCPUs (AMD EPYC, Intel Xeon).", "r²SCAN response to a field in VASP, 4 runs (97 to 103 atoms): 1,995 to 3,680 s each on 16 vCPUs (AMD EPYC).", "r²SCAN response to a field in VASP (again, by damped steps, as the Born charges had missed their sum rule), 2 runs (100 to 103 atoms): 2,728 to 2,955 s each on 16 vCPUs (AMD EPYC).", "r²SCAN+rVV10 force constants in VASP, 4 runs (97 to 103 atoms): 813 to 1,275 s each on 16 vCPUs (AMD EPYC).", "r²SCAN+rVV10 elastic constants in VASP, with no result: 1,679 s on 16 vCPUs (Intel Xeon).", "HSE06 levels in VASP, 4 runs (97 to 103 atoms): 205 to 327 s each on 16 vCPUs (AMD EPYC, Intel Xeon).", "r²SCAN optical spectrum in VASP, 4 runs (97 to 103 atoms): 1,004 to 1,361 s each on 16 vCPUs (AMD EPYC).", "r²SCAN+rVV10 elastic constants in VASP, 5 runs (97 to 103 atoms): 991 to 3,897 s each on 16 vCPUs (AMD EPYC)."]}